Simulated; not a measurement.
{"formula": "YbCrO3", "space_group": "Pnma", "property": "effective masses", "method": {"name": "r²SCAN+U without spin–orbit coupling or phonons, as the bare bands' conductivity masses, averaged over each edge's carriers at 300 K", "program": "The DFT code and BoltzTraP2 26.3.1"}, "notes": ["A carrier's mass is the harmonic mean over directions.", "The distance to the next band is the least at one k-point, among the states within 0.1 eV of the edge.", "Spin–orbit coupling on its heavy atoms can change the masses markedly.", "The moments are held in their order, which a real crystal may have lost at 300 K. Another order, even of nearly the same energy, can halve or double a heavy mass.", "Values are capped at 50 mₑ. A heavier mass is only rough, and the interpolation's noise can make it far too light.", "These masses can depend strongly on the U, and with the same U two codes differed by a quarter in one of our tests. Real carriers in such a crystal may hop as small polarons, which are left out.", "Coordinates of k are in the reciprocal axes of the conventional cell.", "The remaining notes are on the crystal's structure and ground state.", "r²SCAN binds trivalent Yb too weakly, by about 0.6 eV for each Yb atom beyond its usual error, and divalent YbCl₂ by 0.4, in our tests against measurement. It also puts Yb's filled 4f levels too high, which narrows the gap of a compound of divalent Yb or closes it.", "Beside the open 4f shell of trivalent Ce, Eu or Yb, the gap in r²SCAN+U usually opens at the 4f levels, and was 4 to 8 times too narrow in our tests on five oxides.", "r²SCAN+U can choose the wrong magnetic order, or give one to a crystal that really has none."], "caution": "Some of these results are doubtful; see the notes after them.", "values": {"electron_mass_mₑ": "over 50", "electron_masses_by_direction_mₑ": {"along a": "over 50", "along b": "over 50", "along c": "over 50"}, "electron_density_of_states_mass_mₑ": 45, "effective_density_of_conduction_states_at_300_K_per_cm3": 7.6e+21, "conduction_bottom_at": "near k = (0.31, 0.37, 0.12)", "distance_to_the_next_conduction_band_of_its_spin_eV": 0.0, "hole_mass_mₑ": 4.0, "hole_masses_by_direction_mₑ": {"along a": 3.3, "along b": 4.1, "along c": 5.1}, "hole_density_of_states_mass_mₑ": 5.4, "effective_density_of_valence_states_at_300_K_per_cm3": 3.2e+20, "valence_top_at": "zone-boundary point k = (0, 0.5, 0.5)", "distance_to_the_next_valence_band_of_its_spin_eV": 0.0}, "structure": {"cell": {"a": 5.492, "b": 7.489, "c": 5.202}, "sites": [["Yb", "4c", 0.0705, 0.25, 0.4782], ["Cr", "4a", 0, 0, 0], ["O", "4c", 0.4609, 0.25, 0.6137], ["O", "8d", 0.1982, 0.5584, 0.6935]], "relaxed_in": "r²SCAN+U (U = 1 eV on Cr)", "starting_structure": "a calculated one from the Materials Project"}, "ground_state": {"method": "r²SCAN+U", "program": "dft", "energy_above_hull_meV_per_atom": 0, "magnetic_order": "antiferromagnetic", "kind_of_order_is_decided_in_this_method": false}, "notes_on_the_results": {"notes": ["Electrons, whose edge lies at a point near k = (0.31, 0.37, 0.12): 50.0 mₑ along a, 97 along b and 120 along c, with a harmonic mean of 77. Their density-of-states mass, with all bands and valleys, is 45.2 mₑ. At the edge's own wavevector, the next band of its spin lies 0.05 eV higher. Among the states within 0.1 eV of the edge, that vertical distance falls to zero.", "HSE06 puts the conduction bottom near k = (0, 0.33, 0.33), so the electrons' masses may differ from these.", "HSE06 puts the valence top at zone-boundary point k = (0.5, 0, 0.5), so the holes' masses may differ from these.", "The gap of these bands, 0.34 eV, is well under HSE06's, 3.57, but HSE06 can overstate the gaps of such compounds, so either may be the nearer.", "The real crystal may be a metal, without these band edges.", "The remaining notes are on the crystal's structure and ground state.", "The magnetic order is undecided, since the lowest states are too close to rank with confidence.", "In its magnetic order, a distortion shifts atoms by up to 0.05 Å, which is averaged out in the structure that is given."], "on_the_method": {"known_error": "We have no test on magnets or on bands as narrow as its electrons' and holes', whose masses depend strongly on the functional and the U, and whose real carriers often hop as small polarons."}}, "run_times": {"this_property": ["r²SCAN+U single point with band energies, 6 runs (20 atoms, 192 k-points, spin-polarised): from 8.5 min (bands at 78 k-points) to 18 min (bands at 320 k-points) on 16 vCPUs (AMD EPYC), summing to 71 min.", "BoltzTraP2, band interpolation and Boltzmann transport (20 atoms, 16 bands, 594 irreducible k-points): 12 s on 4 vCPUs (AMD EPYC).", "Together these used 19 vCPU-hours."]}}